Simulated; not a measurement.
{"material": "GdB₆ on GaN(0001)", "family": "contacts to nitride semiconductors", "design": {"semiconductor": "GaN", "face": "(0001)", "contact": "GdB6"}, "name": "GdB₆ on GaN(0001)", "semiconductor": "GaN", "semiconductor_face": "(0001)", "contact": "GdB6", "contact_structure": "relaxed from COD 1009053", "contact_space_group": "Pm-3m", "spin": "none, so any magnetic order is left out", "terminating_element": null, "segregated_element": null, "method": "Periodic cells of alternating semiconductor and contact, each with two interfaces and its own orientation of the contact, which takes the strain. The learned potential PET-MAD chose each cell's endings and arrangement. Our DFT code then relaxed all but the semiconductor's middle in r²SCAN (PAW, 480 eV). A barrier joins r²SCAN's Fermi level to the bulk's HSE06 band edges through the electrostatic potential in that middle, with spin–orbit coupling in the valence edge. It is the named face's, and the interface energy is the mean of that face's and the opposite one's. The interface energy is against the bulk semiconductor and the strained contact, whose strain energy is the learned potential's, at the chemical potentials given, which are in the middle of any range that is left free, and against the pure element for any added atoms. That with no reservoir has each cell at the potentials that favour it least, of those that the two crystals allow. A relaxation has settled once its forces are under 0.12 eV/Å and the next step promises under 0.03 eV, or once they are under 0.35 eV/Å and two steps have gained under 0.03 eV.", "check_against_measurements": {"summary": "This method failed its comparison with measurements on such contacts. Against published electron barriers of 13 contacts on GaN and AlN, it was 1.16 eV off (root mean square), though studies of n-type and p-type layers differ by more than that among themselves. Within one study, the difference between two contacts was 1.00 eV off, which is worse than the 0.42 eV of predicting none. AlGaN₂, BN, most compounds and interface energies are unchecked. That comparison came before the search was made to favour stoichiometric faces, and a rerun of most of its cases was still worse than predicting none. The calculated gaps of GaN and AlN are 3.15 and 5.61 eV, against a measured 3.43 (Liu et al., MRS Proceedings) and 6.02 (Physical Review B 82, 075208, 2010). So these values are this method's, and aren't known to be a real contact's.", "properties": {}}, "known_limit": "Where our DFT code holds a lanthanide's 4f shell in the core, it uses pslibrary's PAW files with an added f projector. That projector was set by agreement with VASP, so a repeat in VASP isn't wholly independent.", "notes": ["on this polar face the barrier is rough, as the potential's slope in the semiconductor's middle is followed in a straight line to the face", "the 4f electrons of Gd are held in the core, as for a trivalent atom", "every interface is clean and at 0 K; the search lets the outer 3 to 4 Å of each crystal mix, which for a reactive metal can take up most or all of the contact, as that may be only 11 Å thick", "the search is short and can miss the lowest arrangement, and the barriers have no image lowering or band bending", "the k-mesh is shifted to leave out the zone's centre, so states at a band's very edge aren't sampled; a negative barrier means that the Fermi level lies in the band, and its size is rough", "VASP supplied the band edges' small steps from the k-mesh to the true extrema, and the spin–orbit shift", "the learned potential was given Y in place of Gd", "in choosing the cells, any more or less N than a stoichiometric face has was priced at whichever end of the semiconductor's range of chemical potentials favours it least", "the search could add or remove outer atoms, so the element that meets the contact needn't be the one that usually ends this face"], "caution": "Some of these results are doubtful; see the notes after them.", "electron_barrier_eV": 0.7, "hole_barrier_eV": 2.45, "hse06_band_gap_eV": 3.15, "interface_energy_J_per_m2": 1.43, "interface_energy_with_no_reservoir_J_per_m2": 2.42, "values_are": "means over the cells", "cells_without_a_result": 0, "barrier_standard_error_eV": 0.2, "barrier_standard_error_is": "from these cells' scatter", "chemical_potentials_against_the_elements_eV": {"Ga": -0.65, "N": -0.65, "Gd": -1.75, "B": -0.29}, "cells": [{"contact_face": "(111)", "contact_strains_percent": [-4.6, -4.6], "area_angstrom2": 26.4, "formula": "B29Ga24Gd6N27", "electron_barrier_eV": 0.5, "hole_barrier_eV": 2.65, "interface_energy_J_per_m2": 1.44, "rough_electron_barrier_at_the_opposite_face_eV": 0.42, "k_mesh": [6, 6, 1], "largest_force_eV_per_angstrom": 0.139, "relaxation_settled": true, "thickest_mixed_layer_angstrom": 1.5, "contact_atoms": 35, "contact_atoms_over_3.6_angstrom_from_the_semiconductors": 18, "structure_from_the_learned_potential": {"lattice_angstrom": [[0.0, 5.523, 0.0], [-4.783, -2.761, 0.0], [-2.401, -1.72, 34.77]], "species": ["B", "B", "B", "B", "B", "B", "Gd", "B", "B", "B", "N", "N", "N", "Ga", "Ga", "Ga", "N", "N", "N", "Ga", "Ga", "Ga", "N", "N", "N", "Ga", "Ga", "Ga", "N", "N", "N", "Ga", "Ga", "Ga", "N", "N", "N", "Ga", "Ga", "Ga", "N", "N", "N", "Ga", "Ga", "Ga", "N", "N", "N", "Ga", "Ga", "Ga", "Ga", "N", "N", "N", "Ga", "Ga", "Gd", "N", "N", "B", "B", "N", "Gd", "B", "B", "B", "B", "B", "B", "Gd", "B", "B", "B", "B", "B", "B", "Gd", "B", "B", "B", "B", "B", "B", "Gd"], "cartesian_positions_angstrom": [[-2.596, -1.046, -14.788], [-4.168, -1.738, -14.787], [-2.781, 2.767, -14.782], [-3.821, 2.849, -13.358], [-2.144, 3.54, -13.36], [-3.582, -0.874, -13.364], [-1.586, 0.92, -13.188], [-4.604, 1.96, -12.136], [-3.967, 0.248, -12.143], [-0.983, 3.314, -12.138], [-4.786, 2.695, -10.741], [-3.235, 0.042, -10.745], [-1.526, 2.788, -10.739], [-3.147, 1.873, -10.043], [-1.634, -0.906, -10.044], [-4.766, -0.966, -10.044], [-3.172, 1.85, -8.114], [-1.606, -0.912, -8.114], [-4.778, -0.936, -8.114], [-1.585, 2.766, -7.448], [-4.78, 2.756, -7.448], [-3.191, 0.005, -7.448], [-3.188, 0.001, -5.515], [0.001, -0.001, -5.516], [-1.592, 2.762, -5.516], [0.002, 1.841, -4.861], [-1.593, -0.919, -4.861], [-3.186, 1.842, -4.861], [0.0, 1.841, -2.917], [-1.594, -0.92, -2.917], [-3.188, 1.841, -2.917], [-3.188, 0.0, -2.277], [0.0, 0.0, -2.277], [-1.594, 2.761, -2.277], [-3.188, 0.0, -0.32], [0.0, 0.0, -0.32], [-1.594, 2.761, -0.32], [0.0, 1.841, 0.32], [-1.594, -0.92, 0.32], [-3.188, 1.841, 0.32], [0.0, 1.841, 2.277], [-1.594, -0.92, 2.277], [-3.188, 1.841, 2.277], [-3.188, 0.0, 2.917], [0.0, 0.0, 2.917], [-1.594, 2.761, 2.917], [-3.18, -0.004, 4.886], [-0.007, -0.011, 5.04], [-1.603, 2.773, 4.889], [-0.004, 1.907, 5.453], [-1.656, -0.951, 5.523], [-3.129, 1.802, 5.486], [-4.752, 2.776, 7.493], [-0.018, 1.889, 7.433], [-3.148, 1.804, 7.519], [-1.642, -0.926, 7.648], [-3.312, 0.004, 8.241], [-1.59, 2.694, 8.254], [-1.098, -0.306, 10.214], [-1.279, 2.634, 10.132], [-3.419, 0.134, 10.246], [-4.822, 0.223, 10.813], [-3.343, -0.868, 11.482], [-4.202, -2.056, 11.436], [-2.472, 2.056, 12.116], [-0.322, 3.787, 12.365], [-1.973, -0.719, 12.518], [-4.977, -2.704, 12.496], [-1.324, 3.844, 13.822], [-4.586, 1.858, 13.843], [-1.249, 0.065, 13.892], [-3.956, -0.766, 14.677], [-1.862, 1.09, 14.981], [-3.386, 1.924, 14.945], [-1.906, 2.814, 14.94], [-1.403, 1.961, 16.387], [-2.887, 2.835, 16.363], [-2.9, 1.113, 16.393], [-0.797, 4.733, 16.747], [-3.47, -1.639, 17.445], [-4.985, -0.82, 17.46], [-3.52, 0.081, 17.463], [-2.983, -0.741, 18.874], [-4.546, 0.03, 18.883], [-4.432, -1.71, 18.871], [-2.392, 1.963, 19.224]]}, "structure_relaxed_in_r2scan": {"lattice_angstrom": [[0.0, 5.523, 0.0], [-4.783, -2.761, 0.0], [-2.697, -1.864, 34.953]], "species": ["B", "B", "B", "B", "B", "B", "Gd", "B", "B", "B", "N", "N", "N", "Ga", "Ga", "Ga", "N", "N", "N", "Ga", "Ga", "Ga", "N", "N", "N", "Ga", "Ga", "Ga", "N", "N", "N", "Ga", "Ga", "Ga", "N", "N", "N", "Ga", "Ga", "Ga", "N", "N", "N", "Ga", "Ga", "Ga", "N", "N", "N", "Ga", "Ga", "Ga", "Ga", "N", "N", "N", "Ga", "Ga", "Gd", "N", "N", "B", "B", "N", "Gd", "B", "B", "B", "B", "B", "B", "Gd", "B", "B", "B", "B", "B", "B", "Gd", "B", "B", "B", "B", "B", "B", "Gd"], "cartesian_positions_angstrom": [[-2.61, -1.038, -14.799], [-4.178, -1.747, -14.794], [-2.783, 2.77, -14.786], [-3.817, 2.859, -13.344], [-2.158, 3.552, -13.349], [-3.588, -0.88, -13.353], [-1.597, 0.923, -13.172], [-4.617, 1.954, -12.151], [-3.977, 0.262, -12.156], [-0.973, 3.31, -12.154], [-4.783, 2.692, -10.71], [-3.249, 0.033, -10.713], [-1.536, 2.797, -10.712], [-3.152, 1.874, -10.055], [-1.643, -0.906, -10.054], [-4.772, -0.968, -10.055], [-3.175, 1.846, -8.097], [-1.608, -0.911, -8.096], [-4.786, -0.936, -8.097], [-1.589, 2.765, -7.46], [-4.783, 2.754, -7.46], [-3.196, 0.003, -7.46], [-3.191, 0.001, -5.506], [-0.0, -0.003, -5.506], [-1.592, 2.763, -5.506], [-0.0, 1.84, -4.87], [-1.595, -0.92, -4.87], [-3.188, 1.841, -4.87], [0.0, 1.841, -2.917], [-1.594, -0.92, -2.917], [-3.188, 1.841, -2.917], [-3.188, 0.0, -2.277], [0.0, 0.0, -2.277], [-1.594, 2.761, -2.277], [-3.188, 0.0, -0.32], [0.0, 0.0, -0.32], [-1.594, 2.761, -0.32], [0.0, 1.841, 0.32], [-1.594, -0.92, 0.32], [-3.188, 1.841, 0.32], [0.0, 1.841, 2.277], [-1.594, -0.92, 2.277], [-3.188, 1.841, 2.277], [-3.188, 0.0, 2.917], [0.0, 0.0, 2.917], [-1.594, 2.761, 2.917], [-3.171, -0.007, 4.866], [-0.01, -0.014, 4.887], [-1.595, 2.784, 4.864], [-0.006, 1.845, 5.457], [-1.597, -0.921, 5.589], [-3.173, 1.838, 5.476], [-4.558, 2.848, 8.196], [-0.025, 1.858, 7.372], [-3.127, 1.803, 7.41], [-1.663, -0.945, 7.607], [-3.313, 0.012, 8.025], [-1.578, 2.669, 8.172], [-1.421, -0.434, 10.221], [-1.494, 2.615, 10.113], [-3.671, 0.038, 10.417], [-5.081, 0.13, 10.868], [-3.588, -0.962, 11.599], [-4.597, -2.015, 11.699], [-2.805, 1.956, 12.083], [-0.62, 3.676, 12.453], [-2.213, -0.881, 12.616], [-5.342, -2.82, 12.624], [-1.605, 3.68, 13.93], [-4.872, 1.71, 13.958], [-1.553, -0.118, 14.05], [-4.272, -0.965, 14.497], [-2.168, 0.916, 15.141], [-3.676, 1.754, 15.071], [-2.201, 2.653, 15.064], [-1.704, 1.824, 16.528], [-3.197, 2.696, 16.488], [-3.204, 0.971, 16.541], [-1.111, 4.588, 17.309], [-3.78, -1.784, 17.604], [-5.292, -0.953, 17.631], [-3.818, -0.061, 17.633], [-3.291, -0.892, 19.051], [-4.839, -0.108, 19.061], [-4.743, -1.845, 19.044], [-2.69, 1.818, 19.412]]}}, {"contact_face": "(110)", "contact_strains_percent": [3.8, -4.6], "area_angstrom2": 70.4, "formula": "B86Ga64Gd16N70", "electron_barrier_eV": 0.9, "hole_barrier_eV": 2.25, "interface_energy_J_per_m2": 1.42, "rough_electron_barrier_at_the_opposite_face_eV": 0.82, "depth_of_the_deepest_atom_whose_bonding_differs_from_the_bulks_angstrom": 5.2, "k_mesh": [6, 2, 1], "largest_force_eV_per_angstrom": 0.252, "relaxation_settled": false, "thickest_mixed_layer_angstrom": 1.1, "contact_atoms": 102, "contact_atoms_over_3.6_angstrom_from_the_semiconductors": 58, "structure_from_the_learned_potential": {"lattice_angstrom": [[0.0, 5.523, 0.0], [-12.754, 0.0, 0.0], [5.121, -0.832, 37.208]], "species": ["Gd", "B", "B", "B", "Gd", "B", "Gd", "B", "B", "B", "B", "B", "B", "B", "B", "B", "B", "B", "B", "N", "B", "B", "Gd", "B", "Gd", "Gd", "B", "B", "B", "B", "N", "N", "N", "N", "N", "N", "N", "N", "Ga", "Ga", "Ga", "Ga", "Ga", "Ga", "Ga", "Ga", "N", "N", "N", "N", "N", "N", "N", "N", "Ga", "Ga", "Ga", "Ga", "Ga", "Ga", "Ga", "Ga", "N", "N", "N", "N", "N", "N", "N", "N", "Ga", "Ga", "Ga", "Ga", "Ga", "Ga", "Ga", "Ga", "N", "N", "N", "N", "N", "N", "N", "N", "Ga", "Ga", "Ga", "Ga", "Ga", "Ga", "Ga", "Ga", "N", "N", "N", "N", "N", "N", "N", "N", "Ga", "Ga", "Ga", "Ga", "Ga", "Ga", "Ga", "Ga", "N", "N", "N", "N", "N", "N", "N", "N", "Ga", "Ga", "Ga", "Ga", "Ga", "Ga", "Ga", "Ga", "N", "N", "N", "N", "N", "N", "N", "N", "Ga", "Ga", "Ga", "Ga", "Ga", "Ga", "Ga", "Ga", "Ga", "Ga", "Ga", "N", "N", "Ga", "Ga", "N", "N", "N", "N", "N", "N", "Ga", "Ga", "Ga", "B", "B", "Gd", "N", "N", "N", "N", "N", "B", "B", "B", "B", "B", "B", "B", "B", "B", "B", "B", "B", "B", "Gd", "Gd", "Gd", "B", "B", "B", "B", "B", "B", "B", "B", "B", "B", "B", "B", "B", "B", "B", "Gd", "Gd", "Gd", "B", "B", "B", "B", "B", "B", "B", "B", "B", "B", "B", "B", "B", "B", "B", "B", "B", "B", "Gd", "Gd", "Gd", "B", "B", "B", "B", "B", "B", "B", "B", "B", "B", "B", "B", "B", "B", "B"], "cartesian_positions_angstrom": [[-7.839, -0.023, -15.599], [-8.595, 2.779, -15.671], [-6.922, 2.743, -15.59], [-11.144, 2.828, -15.583], [-11.768, 0.06, -15.408], [-0.08, 2.857, -15.456], [-3.1, 0.146, -15.31], [-2.642, 2.887, -15.379], [-4.388, 2.922, -15.394], [-9.816, 3.683, -14.759], [-9.826, 1.95, -14.741], [-5.823, 3.733, -14.607], [-5.699, 1.984, -14.564], [-1.333, 3.763, -14.503], [-1.315, 2.004, -14.463], [-5.327, 0.696, -13.536], [-6.33, 4.82, -13.469], [-9.9, 4.7, -13.518], [-9.896, 0.93, -13.499], [-3.942, 0.651, -13.231], [-1.433, 4.84, -13.223], [-1.307, 0.947, -13.152], [-7.93, 2.902, -12.982], [-11.255, 0.046, -12.954], [-11.927, 2.836, -12.849], [-3.193, 2.854, -12.62], [-2.833, 0.164, -12.398], [-0.021, 0.073, -12.282], [-9.707, 0.032, -12.105], [-6.433, 5.221, -12.023], [-3.115, 5.512, -10.856], [-4.702, 2.735, -10.75], [-0.031, 0.005, -10.717], [-1.65, 2.752, -10.722], [-11.211, 2.772, -10.7], [-7.966, 2.772, -10.715], [-6.394, 0.014, -10.677], [-9.548, 0.018, -10.647], [-4.688, 4.554, -10.106], [-1.575, 4.56, -10.072], [-6.326, 1.93, -10.084], [-9.598, 1.9, -10.06], [-0.064, 1.845, -10.038], [-11.205, 4.595, -10.034], [-3.166, 1.791, -9.96], [-8.01, 4.562, -9.981], [-4.762, 4.61, -8.162], [-6.366, 1.848, -8.139], [-1.595, 4.6, -8.116], [-9.567, 1.85, -8.113], [-0.009, 1.838, -8.098], [-11.162, 4.614, -8.097], [-3.184, 1.814, -8.059], [-7.966, 4.61, -8.078], [-4.782, 2.767, -7.465], [-6.355, 0.012, -7.475], [-11.164, 2.765, -7.46], [-1.587, 2.765, -7.445], [-0.007, 0.003, -7.447], [-7.968, 2.752, -7.457], [-9.574, 0.017, -7.445], [-3.177, 5.501, -7.433], [-9.563, 0.002, -5.508], [-11.158, 2.762, -5.514], [-6.368, 0.002, -5.529], [-7.967, 2.76, -5.515], [-3.19, -0.006, -5.501], [-4.784, 2.766, -5.522], [-0.002, -0.001, -5.506], [-1.594, 2.762, -5.505], [-11.158, 4.602, -4.865], [0.003, 1.842, -4.864], [-7.966, 4.604, -4.871], [-9.565, 1.844, -4.864], [-4.784, 4.601, -4.862], [-6.374, 1.841, -4.868], [-1.591, 4.601, -4.859], [-3.189, 1.843, -4.868], [-11.16, 4.602, -2.917], [0.0, 1.841, -2.917], [-7.971, 4.602, -2.917], [-9.565, 1.841, -2.917], [-4.783, 4.602, -2.917], [-6.377, 1.841, -2.917], [-1.594, 4.602, -2.917], [-3.188, 1.841, -2.917], [-9.565, 0.0, -2.277], [-11.16, 2.761, -2.277], [-6.377, 0.0, -2.277], [-7.971, 2.761, -2.277], [-3.188, 0.0, -2.277], [-4.783, 2.761, -2.277], [0.0, 0.0, -2.277], [-1.594, 2.761, -2.277], [-9.565, 0.0, -0.32], [-11.16, 2.761, -0.32], [-6.377, 0.0, -0.32], [-7.971, 2.761, -0.32], [-3.188, 0.0, -0.32], [-4.783, 2.761, -0.32], [0.0, 0.0, -0.32], [-1.594, 2.761, -0.32], [-11.16, 4.602, 0.32], [0.0, 1.841, 0.32], [-7.971, 4.602, 0.32], [-9.565, 1.841, 0.32], [-4.783, 4.602, 0.32], [-6.377, 1.841, 0.32], [-1.594, 4.602, 0.32], [-3.188, 1.841, 0.32], [-11.16, 4.602, 2.277], [0.0, 1.841, 2.277], [-7.971, 4.602, 2.277], [-9.565, 1.841, 2.277], [-4.783, 4.602, 2.277], [-6.377, 1.841, 2.277], [-1.594, 4.602, 2.277], [-3.188, 1.841, 2.277], [-9.565, 0.0, 2.917], [-11.16, 2.761, 2.917], [-6.377, 0.0, 2.917], [-7.971, 2.761, 2.917], [-3.188, 0.0, 2.917], [-4.783, 2.761, 2.917], [0.0, 0.0, 2.917], [-1.594, 2.761, 2.917], [-9.566, -0.065, 4.844], [-11.167, 2.724, 4.832], [-6.374, 0.055, 4.983], [-7.988, 2.751, 4.913], [-3.194, 0.055, 4.982], [-4.785, 2.799, 4.98], [-0.003, -0.07, 4.837], [-1.587, 2.752, 4.907], [-11.162, 4.537, 5.418], [0.031, 1.794, 5.548], [-7.973, 4.583, 5.479], [-9.613, 1.799, 5.55], [-4.783, 4.645, 5.547], [-6.407, 1.924, 5.588], [-1.594, 4.582, 5.476], [-3.162, 1.924, 5.586], [-11.133, 2.661, 7.874], [-9.585, 0.379, 7.572], [0.033, 0.385, 7.561], [-7.998, 4.749, 7.518], [-1.557, 4.752, 7.512], [-6.419, 0.198, 7.933], [-3.136, 0.198, 7.93], [-11.152, 4.639, 7.608], [-4.778, 4.768, 7.666], [-6.45, 2.085, 7.788], [-3.102, 2.086, 7.785], [-9.591, 1.813, 8.863], [-12.689, 1.82, 8.848], [-8.093, 3.095, 8.497], [-1.444, 3.095, 8.476], [-4.775, 2.948, 8.4], [-9.435, 2.193, 10.267], [-0.099, 2.198, 10.254], [-11.149, 5.157, 10.426], [-0.527, 3.569, 10.333], [-9.012, 3.567, 10.348], [-4.776, 2.94, 10.426], [-9.685, 1.351, 11.368], [-12.611, 1.354, 11.356], [-4.776, 1.696, 10.932], [-0.606, 4.125, 11.687], [-8.941, 4.122, 11.705], [-4.776, 4.014, 11.548], [-4.775, 5.79, 11.689], [-9.165, 5.76, 12.11], [-0.38, 5.762, 12.096], [-1.809, 4.845, 12.669], [-7.742, 4.844, 12.687], [-6.047, 4.828, 12.521], [-3.504, 4.83, 12.517], [-10.292, 4.611, 12.89], [-12.014, 4.612, 12.882], [-11.153, 1.918, 13.09], [-6.966, 1.918, 13.196], [-2.603, 1.915, 13.183], [-8.916, 3.766, 13.506], [-0.638, 3.764, 13.486], [-4.774, 3.874, 13.314], [-4.775, 5.584, 13.47], [-9.009, 5.453, 13.804], [-0.545, 5.45, 13.787], [-4.775, 1.09, 14.771], [-9.022, 1.028, 15.019], [-0.526, 1.024, 14.999], [-4.773, 2.861, 14.676], [-8.962, 2.768, 14.832], [-0.588, 2.763, 14.809], [-6.034, 2.012, 15.673], [-10.288, 2.032, 15.783], [-1.818, 1.982, 15.782], [-6.996, 4.774, 16.078], [-11.145, 4.837, 16.115], [-2.572, 4.768, 16.053], [-3.51, 2.006, 15.668], [-7.73, 1.991, 15.802], [-12.015, 2.031, 15.768], [-4.767, 2.911, 16.449], [-9.014, 2.924, 16.594], [-0.54, 2.92, 16.566], [-4.773, 1.176, 16.519], [-9.029, 1.215, 16.73], [-0.512, 1.212, 16.707], [-4.765, 3.927, 17.73], [-9.026, 3.953, 17.871], [-0.513, 3.95, 17.836], [-4.774, 5.659, 17.779], [-9.042, 5.688, 17.968], [-0.484, 5.682, 17.936], [-6.043, 4.76, 18.654], [-10.294, 4.76, 18.804], [-1.791, 4.784, 18.734], [-7.016, 1.993, 19.033], [-11.134, 1.991, 19.168], [-2.508, 1.998, 18.901], [-3.493, 4.776, 18.653], [-7.74, 4.772, 18.758], [-11.989, 4.747, 18.774], [-4.784, 5.603, 19.504], [-9.006, 5.61, 19.696], [-0.479, 5.596, 19.652], [-4.765, 3.885, 19.472], [-8.999, 3.892, 19.632], [-0.536, 3.883, 19.589], [-4.788, 1.116, 20.735], [-9.001, 1.138, 20.955], [-0.447, 1.122, 20.892], [-4.758, 2.835, 20.71], [-8.994, 2.867, 20.91], [-0.531, 2.85, 20.851]]}, "structure_relaxed_in_r2scan": {"lattice_angstrom": [[0.0, 5.523, 0.0], [-12.754, 0.0, 0.0], [5.097, -1.159, 37.102]], "species": ["Gd", "B", "B", "B", "Gd", "B", "Gd", "B", "B", "B", "B", "B", "B", "B", "B", "B", "B", "B", "B", "N", "B", "B", "Gd", "B", "Gd", "Gd", "B", "B", "B", "B", "N", "N", "N", "N", "N", "N", "N", "N", "Ga", "Ga", "Ga", "Ga", "Ga", "Ga", "Ga", "Ga", "N", "N", "N", "N", "N", "N", "N", "N", "Ga", "Ga", "Ga", "Ga", "Ga", "Ga", "Ga", "Ga", "N", "N", "N", "N", "N", "N", "N", "N", "Ga", "Ga", "Ga", "Ga", "Ga", "Ga", "Ga", "Ga", "N", "N", "N", "N", "N", "N", "N", "N", "Ga", "Ga", "Ga", "Ga", "Ga", "Ga", "Ga", "Ga", "N", "N", "N", "N", "N", "N", "N", "N", "Ga", "Ga", "Ga", "Ga", "Ga", "Ga", "Ga", "Ga", "N", "N", "N", "N", "N", "N", "N", "N", "Ga", "Ga", "Ga", "Ga", "Ga", "Ga", "Ga", "Ga", "N", "N", "N", "N", "N", "N", "N", "N", "Ga", "Ga", "Ga", "Ga", "Ga", "Ga", "Ga", "Ga", "Ga", "Ga", "Ga", "N", "N", "Ga", "Ga", "N", "N", "N", "N", "N", "N", "Ga", "Ga", "Ga", "B", "B", "Gd", "N", "N", "N", "N", "N", "B", "B", "B", "B", "B", "B", "B", "B", "B", "B", "B", "B", "B", "Gd", "Gd", "Gd", "B", "B", "B", "B", "B", "B", "B", "B", "B", "B", "B", "B", "B", "B", "B", "Gd", "Gd", "Gd", "B", "B", "B", "B", "B", "B", "B", "B", "B", "B", "B", "B", "B", "B", "B", "B", "B", "B", "Gd", "Gd", "Gd", "B", "B", "B", "B", "B", "B", "B", "B", "B", "B", "B", "B", "B", "B", "B"], "cartesian_positions_angstrom": [[-7.822, 0.029, -15.789], [-8.608, 2.795, -15.735], [-6.91, 2.768, -15.642], [-11.148, 2.843, -15.667], [-11.842, 0.082, -15.467], [-0.078, 2.86, -15.516], [-3.055, 0.153, -15.279], [-2.635, 2.904, -15.406], [-4.375, 2.95, -15.418], [-9.835, 3.687, -14.819], [-9.855, 1.945, -14.811], [-5.805, 3.779, -14.654], [-5.688, 2.017, -14.588], [-1.293, 3.795, -14.58], [-1.303, 2.022, -14.502], [-5.328, 0.75, -13.529], [-6.373, 4.863, -13.531], [-9.884, 4.705, -13.548], [-9.978, 0.899, -13.576], [-3.973, 0.692, -13.188], [-1.363, 4.864, -13.294], [-1.359, 1.005, -13.119], [-7.93, 2.894, -13.041], [-11.303, 0.07, -12.96], [-11.886, 2.833, -12.922], [-3.13, 2.896, -12.625], [-2.827, 0.279, -12.383], [-0.062, 0.08, -12.283], [-9.789, -0.051, -12.133], [-6.396, 5.184, -12.056], [-3.114, 5.508, -10.832], [-4.698, 2.732, -10.716], [-0.045, 0.006, -10.705], [-1.658, 2.765, -10.641], [-11.216, 2.77, -10.679], [-7.97, 2.755, -10.718], [-6.371, -0.008, -10.704], [-9.555, 0.005, -10.675], [-4.681, 4.549, -10.104], [-1.581, 4.568, -10.053], [-6.326, 1.916, -10.106], [-9.605, 1.886, -10.084], [-0.068, 1.851, -10.043], [-11.215, 4.594, -10.053], [-3.164, 1.787, -9.95], [-8.007, 4.556, -10.025], [-4.765, 4.61, -8.143], [-6.371, 1.841, -8.138], [-1.598, 4.608, -8.083], [-9.567, 1.846, -8.114], [-0.008, 1.838, -8.079], [-11.166, 4.615, -8.097], [-3.19, 1.814, -8.033], [-7.968, 4.607, -8.098], [-4.79, 2.763, -7.471], [-6.362, 0.007, -7.485], [-11.163, 2.764, -7.474], [-1.588, 2.764, -7.449], [-0.006, 0.006, -7.446], [-7.971, 2.75, -7.477], [-9.573, 0.012, -7.464], [-3.182, 5.502, -7.424], [-9.563, 0.001, -5.511], [-11.158, 2.762, -5.512], [-6.373, 0.001, -5.526], [-7.968, 2.76, -5.519], [-3.192, -0.007, -5.485], [-4.788, 2.765, -5.516], [0.0, -0.001, -5.496], [-1.595, 2.762, -5.497], [-11.157, 4.601, -4.87], [0.003, 1.843, -4.869], [-7.969, 4.602, -4.877], [-9.565, 1.844, -4.873], [-4.788, 4.6, -4.864], [-6.378, 1.84, -4.874], [-1.591, 4.6, -4.861], [-3.191, 1.843, -4.87], [-11.16, 4.602, -2.917], [0.0, 1.841, -2.917], [-7.971, 4.602, -2.917], [-9.565, 1.841, -2.917], [-4.783, 4.602, -2.917], [-6.377, 1.841, -2.917], [-1.594, 4.602, -2.917], [-3.188, 1.841, -2.917], [-9.565, 0.0, -2.277], [-11.16, 2.761, -2.277], [-6.377, 0.0, -2.277], [-7.971, 2.761, -2.277], [-3.188, 0.0, -2.277], [-4.783, 2.761, -2.277], [0.0, 0.0, -2.277], [-1.594, 2.761, -2.277], [-9.565, 0.0, -0.32], [-11.16, 2.761, -0.32], [-6.377, 0.0, -0.32], [-7.971, 2.761, -0.32], [-3.188, 0.0, -0.32], [-4.783, 2.761, -0.32], [0.0, 0.0, -0.32], [-1.594, 2.761, -0.32], [-11.16, 4.602, 0.32], [0.0, 1.841, 0.32], [-7.971, 4.602, 0.32], [-9.565, 1.841, 0.32], [-4.783, 4.602, 0.32], [-6.377, 1.841, 0.32], [-1.594, 4.602, 0.32], [-3.188, 1.841, 0.32], [-11.16, 4.602, 2.277], [0.0, 1.841, 2.277], [-7.971, 4.602, 2.277], [-9.565, 1.841, 2.277], [-4.783, 4.602, 2.277], [-6.377, 1.841, 2.277], [-1.594, 4.602, 2.277], [-3.188, 1.841, 2.277], [-9.565, 0.0, 2.917], [-11.16, 2.761, 2.917], [-6.377, 0.0, 2.917], [-7.971, 2.761, 2.917], [-3.188, 0.0, 2.917], [-4.783, 2.761, 2.917], [0.0, 0.0, 2.917], [-1.594, 2.761, 2.917], [-9.54, -0.079, 4.835], [-11.156, 2.745, 4.796], [-6.36, 0.046, 4.912], [-7.975, 2.746, 4.894], [-3.21, 0.052, 4.909], [-4.783, 2.793, 4.928], [-0.024, -0.079, 4.838], [-1.595, 2.75, 4.894], [-11.157, 4.555, 5.41], [0.028, 1.806, 5.502], [-7.894, 4.582, 5.535], [-9.589, 1.799, 5.509], [-4.784, 4.643, 5.619], [-6.38, 1.888, 5.63], [-1.676, 4.587, 5.528], [-3.189, 1.89, 5.628], [-11.164, 2.53, 7.65], [-9.517, 0.264, 7.547], [-0.052, 0.262, 7.534], [-7.933, 4.75, 7.528], [-1.643, 4.759, 7.519], [-6.216, 0.278, 8.474], [-3.344, 0.286, 8.482], [-11.166, 4.587, 7.559], [-4.778, 4.771, 7.56], [-6.42, 2.077, 7.632], [-3.128, 2.078, 7.616], [-9.619, 1.791, 8.685], [-12.714, 1.777, 8.678], [-7.957, 3.05, 8.396], [-1.598, 3.054, 8.38], [-4.767, 2.988, 8.325], [-9.349, 1.924, 10.1], [-0.221, 1.939, 10.091], [-11.198, 4.89, 10.2], [-0.844, 3.212, 10.277], [-8.676, 3.163, 10.306], [-4.724, 2.582, 10.341], [-9.73, 0.981, 11.088], [-12.628, 1.001, 11.091], [-4.744, 1.078, 10.314], [-0.723, 3.823, 11.567], [-8.858, 3.801, 11.576], [-4.798, 3.599, 11.427], [-4.8, 5.394, 11.554], [-9.172, 5.47, 11.912], [-0.428, 5.489, 11.917], [-1.837, 4.603, 12.597], [-7.76, 4.598, 12.606], [-6.076, 4.501, 12.439], [-3.531, 4.505, 12.455], [-10.301, 4.312, 12.655], [-12.046, 4.317, 12.652], [-11.169, 1.593, 12.95], [-6.743, 1.686, 12.862], [-2.974, 1.731, 12.697], [-8.946, 3.497, 13.356], [-0.646, 3.485, 13.322], [-4.813, 3.57, 13.271], [-4.812, 5.283, 13.335], [-9.086, 5.192, 13.611], [-0.496, 5.18, 13.605], [-4.817, 0.794, 14.588], [-9.092, 0.749, 14.844], [-0.481, 0.74, 14.831], [-4.819, 2.548, 14.564], [-8.983, 2.481, 14.67], [-0.604, 2.463, 14.623], [-6.09, 1.668, 15.485], [-10.308, 1.762, 15.618], [-1.818, 1.65, 15.546], [-6.646, 4.417, 15.503], [-11.159, 4.532, 15.95], [-2.912, 4.41, 15.344], [-3.499, 1.661, 15.446], [-7.769, 1.661, 15.608], [-12.037, 1.768, 15.603], [-4.781, 2.543, 16.317], [-9.018, 2.614, 16.437], [-0.594, 2.634, 16.38], [-4.788, 0.825, 16.329], [-9.072, 0.907, 16.556], [-0.521, 0.926, 16.536], [-4.805, 3.59, 17.566], [-9.052, 3.652, 17.703], [-0.566, 3.672, 17.654], [-4.814, 5.303, 17.564], [-9.094, 5.374, 17.805], [-0.507, 5.398, 17.788], [-6.086, 4.451, 18.457], [-10.332, 4.435, 18.645], [-1.816, 4.498, 18.554], [-7.115, 1.686, 18.68], [-11.157, 1.656, 19.035], [-2.87, 1.712, 18.169], [-3.527, 4.466, 18.456], [-7.777, 4.472, 18.582], [-12.032, 4.422, 18.611], [-4.813, 5.299, 19.302], [-9.038, 5.295, 19.539], [-0.51, 5.279, 19.513], [-4.795, 3.588, 19.307], [-9.022, 3.571, 19.46], [-0.585, 3.559, 19.41], [-4.804, 0.817, 20.541], [-9.049, 0.82, 20.804], [-0.451, 0.801, 20.774], [-4.794, 2.529, 20.541], [-9.028, 2.538, 20.735], [-0.562, 2.525, 20.688]]}}], "notes_on_the_results": {"notes": ["in cells 1 and 2 the two interfaces together hold much more N than the semiconductor's formula gives, as the search could add and remove atoms; a real contact with less N to draw on could have another barrier", "the relaxation of cell 2 stopped before it had settled, so those values aren't a fully relaxed interface's", "the search could add or remove atoms at the chemical potentials given, as if from a reservoir, and the interface energy includes what that gained; had the two crystals been their only source, with pure elements left over, the same cells would give 2.42 J/m², or less if those elements reacted in turn"]}, "run_times": ["structure search with the learned potential PET-MAD, 2 runs (86 to 236 atoms): 513 to 1,081 s each on 16 vCPUs (AMD EPYC).", "r²SCAN relaxation in our DFT code, 2 runs (86 to 236 atoms): 1,222 to 3,715 s each on 16 vCPUs (AMD EPYC, Intel Xeon).", "r²SCAN single point in our DFT code, 2 runs (86 to 236 atoms): 232 to 1,052 s each on 16 vCPUs (AMD EPYC)."]}